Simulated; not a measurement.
{"formula": "Sc8GaS4", "space_group": "I4/m", "property": "Bader charges", "method": {"name": "r²SCAN, with Bader's analysis of the density", "program": "our DFT code", "known_error": "In our tests on over 100 crystals, our DFT code's and VASP's mean charges of an element differed by 0.01 e in the median, and by about 0.3 e at most, in perchlorates, where our DFT code's match a calculation with all the electrons."}, "notes": ["Sites are numbered by element in the order of the structure's list, and are given only where an element's atoms differ by 0.05 e or more.", "A Bader charge is not an oxidation state: in a salt it's usually smaller, and in an alloy it also counts how the atoms share the space.", "Our own script averages the atoms' charges, and gives any maximum of the density on a bond between two like atoms of a non-metal or metalloid to those atoms.", "Electrons between the atoms, as in an electride, count as an atom's unless the density has a maximum there."], "structure": {"cell": {"a": 12.053, "c": 3.594}, "sites": [["Sc", "8h", 0.049, 0.345, 0], ["Sc", "8h", 0.3402, 0.3781, 0], ["Ga", "2a", 0, 0, 0], ["S", "8h", 0.1553, 0.6932, 0]], "relaxed_in": "r²SCAN", "starting_structure": "a calculated one from the Alexandria database"}, "values": {"mean_charges_e": {"Sc": 1.17, "Ga": -2.17, "S": -1.79}, "charges_of_unlike_sites_e": {"Sc1": 1.12, "Sc2": 1.21}, "mean_basin_volumes_Å3": {"Sc": 15.6, "Ga": 37.6, "S": 24.6}}, "ground_state": {"method": "r²SCAN", "program": "our DFT code", "energy_above_hull_meV_per_atom": 110, "magnetic_order": "none"}, "run_times": {"this_property": ["Our DFT code, r²SCAN single point with Bader charges (13 atoms, 324 k-points): 14 s on 16 vCPUs (Intel Xeon)."]}}